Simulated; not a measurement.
{"formula": "HfAg", "space_group": "P4/nmm", "property": "relaxed structure and ground state", "method": {"name": "BLYP", "program": "dft", "in_general": "The crystal is relaxed with density functional theory in a plane-wave PAW code, using BLYP, a GGA functional, with spin. DFT starts from a learned potential's guess (PET-MAD or PET-OMat) where that lies near the starting structure, and from the starting structure too where the guess goes far. A few collinear magnetic orders are tried wherever a moment survives, and the relaxation keeps the starting symmetry unless such an order lowers it. All this is at 0 K, for perfectly ordered crystals, without zero-point energy, spin–orbit coupling, a Hubbard U or long-range dispersion forces."}, "structure": {"origin_choice": 2, "cell": {"a": 3.484, "c": 6.803}, "sites": [["Hf", "2c", 0.25, 0.25, 0.1375], ["Ag", "2c", 0.25, 0.25, 0.619]], "relaxed_in": "BLYP", "starting_structure": "a calculated one from the Materials Project", "before_relaxation": {"space_group": "P4/nmm", "origin_choice": 2, "cell": {"a": 3.422, "c": 6.572}, "sites": [["Hf", "2c", 0.25, 0.25, 0.1415], ["Ag", "2c", 0.25, 0.25, 0.6159]]}}, "values": {"volume_Å3_per_atom": 20.65, "density_g_per_cm3": 11.51, "formation_energy_eV_per_atom": -0.111, "band_gap_eV": 0.0, "magnetic_order": "none"}, "notes_on_the_results": {"notes": ["Relaxed HfAg: space group P4/nmm, 4 atoms in the primitive cell, 20.65 Å³ per atom, 11.51 g/cm³", "Neighbours: Hf has 6 Ag (4 at 2.97, 1 at 3.28 and 1 at 3.53 Å) and 8 Hf (4 at 3.09 and 4 at 3.48 Å). Ag has 4 Ag at 2.95 Å and 6 Hf (4 at 2.97, 1 at 3.28 and 1 at 3.53 Å) [4 more Ag at 3.48 Å].", "Formation energy: −0.111 eV per atom, from hcp Hf (space group P6_3/mmc) and fcc Ag (space group Fm-3m).", "Magnetism: no moments. No lower state came from starting with parallel spins.", "Band gap (BLYP): none, so it is a metal. The density of states at the Fermi level, averaged over about 0.1 eV, is 0.57 per eV per atom."]}, "run_times": {"this_calculation": ["BLYP single point, 4 runs (4 atoms): from 5 s (128 k-points, spin-polarised) to 7 s (384 k-points, spin-polarised, light settings) on 4 vCPUs, summing to 22 s.", "BLYP relaxation, 2 runs (4 atoms, 6 steps): 11 s (486 k-points) and 29 s (2,560 k-points) on 4 vCPUs (Intel Xeon).", "BLYP single point with band energies (4 atoms, 512 k-points, bands at 242 k-points): 7 s on 4 vCPUs (AMD EPYC).", "Together these used 4.6 vCPU-minutes."]}}